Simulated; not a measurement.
{"material": "amorphous B₀.₆Tm₀.₄O₁.₅ on 4H-SiC", "family": "amorphous insulators on GaN and silicon carbide", "design": {"channel": "4H-SiC", "host": "B", "guest": "Tm", "share": 0.4, "nitrogen": 0}, "what": "one periodic stack of amorphous B₀.₆Tm₀.₄O₁.₅ and 4H-SiC(0001), with two interfaces", "formula": "Tm17B25C120H24O75Si120", "method": "Quenched from the melt with the learned potential PET-MAD, and partly relaxed in r²SCAN (our DFT code) with the channel's inner planes held. The barriers use this stack's line-up, HSE06 edges for the channel, and dielectric-dependent PBE0 edges for the vibrating glass. The channel is two mirrored halves, whose backs are capped with hydrogen and face each other across a gap.", "check_against_measurements": {"summary": "Barriers for holes were compared with 18 photoemission values from three groups, mostly of simple oxides on GaN. A change of insulator within one group's values was 0.63 eV off, against 1.03 eV for predicting no change, but among the metal oxides alone it was hardly better than predicting no change. Barriers for electrons failed the same check (1.6 eV off, no better than no change), and oxynitrides, the interface's own dipole and the other properties are unchecked.", "properties": {"barrier for holes": {"bar": "missed, with an error in a change of 0.63 eV, where 0.5 was allowed and predicting no change gives 1.03", "least_change_taken_as_resolved": "0.65 eV"}}, "failed": {"barrier for electrons": "an error in a change of 1.63 eV, against a bar of 0.50 and 1.60 for predicting no change"}}, "known_limit": "Against 12 measured cases on GaN and SiC, ten of this method's conduction edges were within about 0.8 eV, as often high as low. MgO's was about 3 eV too low, and that of an oxide of Al and Ti 1.5 eV too high. So a change in the barrier for electrons between insulators was no better than predicting none. Where our DFT code holds a lanthanide's 4f shell in the core, it uses pslibrary's PAW files with an added f projector. That projector was set by agreement with VASP, so a repeat in VASP isn't wholly independent.", "caveats": ["The learned potential treated Tm as Lu. DFT has Tm with its 4f shell in the core, so the edges leave out any 4f levels.", "By our own rule, a cell is partly crystallised if its cations' strongest Bragg peak is over half a perfect crystal's. Glassy ones have 0.15 to 0.4 of it, and some lie between.", "The hybrid's gaps of these glasses can miss those of real films by about 2 eV either way. Silica's is 9.9 eV against a measured 8.9 (Afanas'ev and Stesmans, 2000), and MgO's barriers on GaN are 2.3 eV for holes and 0.1 for electrons, against a measured 1.2 and 2.8 (Supardan and colleagues, 2019)."], "quench_ps": 13.8, "partly_crystallised": false, "strongest_bragg_peak_of_the_cations": 0.176, "barriers_ev": {"electrons": 1.918, "holes": 2.573}, "r2scan_gap_at_one_k_point_ev": 1.531, "largest_force_left_ev_angstrom": 0.049, "structure_from_learned_potential": {"lattice_angstrom": [[9.228, 5.328, 0.0], [-9.228, 5.328, 0.0], [0.0, 0.0, 44.22]], "sites_fractional": [["Si", 0.9944, 0.5052, 0.6201], ["Si", 0.1648, 0.8358, 0.6118], ["Si", 0.9969, 0.0072, 0.6219], ["Si", 0.1676, 0.3351, 0.6181], ["Si", 0.3311, 0.6688, 0.6189], ["Si", 0.3291, 0.1723, 0.619], ["Si", 0.4929, 0.4958, 0.617], ["Si", 0.6623, 0.8333, 0.6211], ["Si", 0.4993, 0.0008, 0.6209], ["Si", 0.6603, 0.333, 0.621], ["Si", 0.83, 0.662, 0.6198], ["Si", 0.8272, 0.1677, 0.6212], ["C", 0.1627, 0.6678, 0.6047], ["C", 0.3318, 0.0035, 0.6064], ["C", 0.1621, 0.1667, 0.6043], ["C", 0.3304, 0.5023, 0.6038], ["C", 0.4984, 0.8346, 0.6056], ["C", 0.4974, 0.3321, 0.604], ["C", 0.6651, 0.6664, 0.6069], ["C", 0.8288, 0.0005, 0.6064], ["C", 0.6633, 0.1684, 0.6058], ["C", 0.8285, 0.4983, 0.6051], ["C", 0.9959, 0.8351, 0.6072], ["C", 0.9986, 0.3375, 0.6075], ["Si", 0.1658, 0.6661, 0.5618], ["Si", 0.3341, 0.0015, 0.5623], ["Si", 0.1657, 0.1668, 0.5625], ["Si", 0.3329, 0.5002, 0.562], ["Si", 0.5009, 0.834, 0.5631], ["Si", 0.4999, 0.3329, 0.5623], ["Si", 0.6664, 0.6667, 0.5632], ["Si", 0.8322, 0.0005, 0.5636], ["Si", 0.6664, 0.167, 0.5633], ["Si", 0.8318, 0.4988, 0.5627], ["Si", 0.9987, 0.8338, 0.5625], ["Si", 0.9993, 0.3338, 0.5635], ["C", 0.1667, 0.5, 0.5487], ["C", 0.3333, 0.8333, 0.5487], ["C", 0.1667, 1.0, 0.5487], ["C", 0.3333, 0.3333, 0.5487], ["C", 0.5, 0.6667, 0.5487], ["C", 0.5, 0.1667, 0.5487], ["C", 0.6667, 0.5, 0.5487], ["C", 0.8333, 0.8333, 0.5487], ["C", 0.6667, 1.0, 0.5487], ["C", 0.8333, 0.3333, 0.5487], ["C", 0.0, 0.6667, 0.5487], ["C", 0.0, 0.1667, 0.5487], ["Si", 0.1667, 0.5, 0.5059], ["Si", 0.3333, 0.8333, 0.5059], ["Si", 0.1667, 1.0, 0.5059], ["Si", 0.3333, 0.3333, 0.5059], ["Si", 0.5, 0.6667, 0.5059], ["Si", 0.5, 0.1667, 0.5059], ["Si", 0.6667, 0.5, 0.5059], ["Si", 0.8333, 0.8333, 0.5059], ["Si", 0.6667, 1.0, 0.5059], ["Si", 0.8333, 0.3333, 0.5059], ["Si", 0.0, 0.6667, 0.5059], ["Si", 0.0, 0.1667, 0.5059], ["C", 0.1667, 0.6667, 0.4916], ["C", 0.3333, 0.0, 0.4916], ["C", 0.1667, 0.1667, 0.4916], ["C", 0.3333, 0.5, 0.4916], ["C", 0.5, 0.8333, 0.4916], ["C", 0.5, 0.3333, 0.4916], ["C", 0.6667, 0.6667, 0.4916], ["C", 0.8333, 0.0, 0.4916], ["C", 0.6667, 0.1667, 0.4916], ["C", 0.8333, 0.5, 0.4916], ["C", 0.0, 0.8333, 0.4916], ["C", 0.0, 0.3333, 0.4916], ["Si", 0.1667, 0.6667, 0.4489], ["Si", 0.3333, 0.0, 0.4489], ["Si", 0.1667, 0.1667, 0.4489], ["Si", 0.3333, 0.5, 0.4489], ["Si", 0.5, 0.8333, 0.4489], ["Si", 0.5, 0.3333, 0.4489], ["Si", 0.6667, 0.6667, 0.4489], ["Si", 0.8333, 0.0, 0.4489], ["Si", 0.6667, 0.1667, 0.4489], ["Si", 0.8333, 0.5, 0.4489], ["Si", 0.0, 0.8333, 0.4489], ["Si", 0.0, 0.3333, 0.4489], ["C", 1.0, 0.5, 0.4348], ["C", 0.1667, 0.8333, 0.4348], ["C", 0.0, 0.0, 0.4348], ["C", 0.1667, 0.3333, 0.4348], ["C", 0.3333, 0.6667, 0.4348], ["C", 0.3333, 0.1667, 0.4348], ["C", 0.5, 0.5, 0.4348], ["C", 0.6667, 0.8333, 0.4348], ["C", 0.5, 1.0, 0.4348], ["C", 0.6667, 0.3333, 0.4348], ["C", 0.8333, 0.6667, 0.4348], ["C", 0.8333, 0.1667, 0.4348], ["Si", 1.0, 0.5, 0.392], ["Si", 0.1667, 0.8333, 0.392], ["Si", 0.0, 0.0, 0.392], ["Si", 0.1667, 0.3333, 0.392], ["Si", 0.3333, 0.6667, 0.392], ["Si", 0.3333, 0.1667, 0.392], ["Si", 0.5, 0.5, 0.392], ["Si", 0.6667, 0.8333, 0.392], ["Si", 0.5, 1.0, 0.392], ["Si", 0.6667, 0.3333, 0.392], ["Si", 0.8333, 0.6667, 0.392], ["Si", 0.8333, 0.1667, 0.392], ["C", 0.1667, 0.6667, 0.3777], ["C", 0.3333, 0.0, 0.3777], ["C", 0.1667, 0.1667, 0.3777], ["C", 0.3333, 0.5, 0.3777], ["C", 0.5, 0.8333, 0.3777], ["C", 0.5, 0.3333, 0.3777], ["C", 0.6667, 0.6667, 0.3777], ["C", 0.8333, 0.0, 0.3777], ["C", 0.6667, 0.1667, 0.3777], ["C", 0.8333, 0.5, 0.3777], ["C", 0.0, 0.8333, 0.3777], ["C", 0.0, 0.3333, 0.3777], ["H", 0.1667, 0.6667, 0.3535], ["H", 0.3333, 0.0, 0.3535], ["H", 0.1667, 0.1667, 0.3535], ["H", 0.3333, 0.5, 0.3535], ["H", 0.5, 0.8333, 0.3535], ["H", 0.5, 0.3333, 0.3535], ["H", 0.6667, 0.6667, 0.3535], ["H", 0.8333, 0.0, 0.3535], ["H", 0.6667, 0.1667, 0.3535], ["H", 0.8333, 0.5, 0.3535], ["H", 0.0, 0.8333, 0.3535], ["H", 0.0, 0.3333, 0.3535], ["Si", 0.9997, 0.4998, 0.0002], ["Si", 0.1613, 0.829, 0.999], ["Si", 0.9997, 0.0042, 0.999], ["Si", 0.1689, 0.332, 0.0], ["Si", 0.3345, 0.6638, 0.9996], ["Si", 0.3359, 0.1645, 0.0003], ["Si", 0.5064, 0.4979, 0.9991], ["Si", 0.6677, 0.8361, 0.9973], ["Si", 0.5047, 0.004, 0.9997], ["Si", 0.6664, 0.3296, 0.0014], ["Si", 0.837, 0.6689, 0.0005], ["Si", 0.8306, 0.1685, 0.0025], ["C", 0.1675, 0.6663, 0.0139], ["C", 0.3321, 0.9947, 0.013], ["C", 0.1678, 0.1658, 0.0142], ["C", 0.337, 0.4984, 0.0136], ["C", 0.5011, 0.8338, 0.0128], ["C", 0.5015, 0.3313, 0.0148], ["C", 0.6698, 0.6701, 0.0129], ["C", 0.8326, 0.0006, 0.0137], ["C", 0.6657, 0.1668, 0.0166], ["C", 0.8326, 0.5, 0.0142], ["C", 0.0002, 0.8364, 0.0139], ["C", 0.0018, 0.3337, 0.0143], ["Si", 0.1672, 0.667, 0.0567], ["Si", 0.3329, 0.9985, 0.0564], ["Si", 0.1667, 0.1665, 0.0568], ["Si", 0.3341, 0.4995, 0.0566], ["Si", 0.5004, 0.8335, 0.0562], ["Si", 0.5002, 0.3331, 0.0571], ["Si", 0.6672, 0.6677, 0.0563], ["Si", 0.8329, 0.9995, 0.0567], ["Si", 0.666, 0.1666, 0.0581], ["Si", 0.8329, 0.5, 0.0571], ["Si", 0.0001, 0.8343, 0.0568], ["Si", 0.0007, 0.3336, 0.0571], ["C", 0.1667, 0.5, 0.0711], ["C", 0.3333, 0.8333, 0.0711], ["C", 0.1667, 1.0, 0.0711], ["C", 0.3333, 0.3333, 0.0711], ["C", 0.5, 0.6667, 0.0711], ["C", 0.5, 0.1667, 0.0711], ["C", 0.6667, 0.5, 0.0711], ["C", 0.8333, 0.8333, 0.0711], ["C", 0.6667, 1.0, 0.0711], ["C", 0.8333, 0.3333, 0.0711], ["C", 0.0, 0.6667, 0.0711], ["C", 0.0, 0.1667, 0.0711], ["Si", 0.1667, 0.5, 0.1139], ["Si", 0.3333, 0.8333, 0.1139], ["Si", 0.1667, 1.0, 0.1139], ["Si", 0.3333, 0.3333, 0.1139], ["Si", 0.5, 0.6667, 0.1139], ["Si", 0.5, 0.1667, 0.1139], ["Si", 0.6667, 0.5, 0.1139], ["Si", 0.8333, 0.8333, 0.1139], ["Si", 0.6667, 1.0, 0.1139], ["Si", 0.8333, 0.3333, 0.1139], ["Si", 0.0, 0.6667, 0.1139], ["Si", 0.0, 0.1667, 0.1139], ["C", 0.1667, 0.6667, 0.1281], ["C", 0.3333, 0.0, 0.1281], ["C", 0.1667, 0.1667, 0.1281], ["C", 0.3333, 0.5, 0.1281], ["C", 0.5, 0.8333, 0.1281], ["C", 0.5, 0.3333, 0.1281], ["C", 0.6667, 0.6667, 0.1281], ["C", 0.8333, 0.0, 0.1281], ["C", 0.6667, 0.1667, 0.1281], ["C", 0.8333, 0.5, 0.1281], ["C", 0.0, 0.8333, 0.1281], ["C", 0.0, 0.3333, 0.1281], ["Si", 0.1667, 0.6667, 0.1708], ["Si", 0.3333, 0.0, 0.1708], ["Si", 0.1667, 0.1667, 0.1708], ["Si", 0.3333, 0.5, 0.1708], ["Si", 0.5, 0.8333, 0.1708], ["Si", 0.5, 0.3333, 0.1708], ["Si", 0.6667, 0.6667, 0.1708], ["Si", 0.8333, 0.0, 0.1708], ["Si", 0.6667, 0.1667, 0.1708], ["Si", 0.8333, 0.5, 0.1708], ["Si", 0.0, 0.8333, 0.1708], ["Si", 0.0, 0.3333, 0.1708], ["C", 1.0, 0.5, 0.1849], ["C", 0.1667, 0.8333, 0.1849], ["C", 0.0, 0.0, 0.1849], ["C", 0.1667, 0.3333, 0.1849], ["C", 0.3333, 0.6667, 0.1849], ["C", 0.3333, 0.1667, 0.1849], ["C", 0.5, 0.5, 0.1849], ["C", 0.6667, 0.8333, 0.1849], ["C", 0.5, 1.0, 0.1849], ["C", 0.6667, 0.3333, 0.1849], ["C", 0.8333, 0.6667, 0.1849], ["C", 0.8333, 0.1667, 0.1849], ["Si", 1.0, 0.5, 0.2278], ["Si", 0.1667, 0.8333, 0.2278], ["Si", 0.0, 0.0, 0.2278], ["Si", 0.1667, 0.3333, 0.2278], ["Si", 0.3333, 0.6667, 0.2278], ["Si", 0.3333, 0.1667, 0.2278], ["Si", 0.5, 0.5, 0.2278], ["Si", 0.6667, 0.8333, 0.2278], ["Si", 0.5, 1.0, 0.2278], ["Si", 0.6667, 0.3333, 0.2278], ["Si", 0.8333, 0.6667, 0.2278], ["Si", 0.8333, 0.1667, 0.2278], ["C", 0.1667, 0.6667, 0.242], ["C", 0.3333, 0.0, 0.242], ["C", 0.1667, 0.1667, 0.242], ["C", 0.3333, 0.5, 0.242], ["C", 0.5, 0.8333, 0.242], ["C", 0.5, 0.3333, 0.242], ["C", 0.6667, 0.6667, 0.242], ["C", 0.8333, 0.0, 0.242], ["C", 0.6667, 0.1667, 0.242], ["C", 0.8333, 0.5, 0.242], ["C", 0.0, 0.8333, 0.242], ["C", 0.0, 0.3333, 0.242], ["H", 0.1667, 0.6667, 0.2662], ["H", 0.3333, 0.0, 0.2662], ["H", 0.1667, 0.1667, 0.2662], ["H", 0.3333, 0.5, 0.2662], ["H", 0.5, 0.8333, 0.2662], ["H", 0.5, 0.3333, 0.2662], ["H", 0.6667, 0.6667, 0.2662], ["H", 0.8333, 0.0, 0.2662], ["H", 0.6667, 0.1667, 0.2662], ["H", 0.8333, 0.5, 0.2662], ["H", 0.0, 0.8333, 0.2662], ["H", 0.0, 0.3333, 0.2662], ["B", 0.9965, 0.7168, 0.9468], ["Tm", 0.1002, 0.6568, 0.8801], ["O", 0.6694, 0.8479, 0.96], ["Tm", 0.5812, 0.4832, 0.6961], ["O", 0.3769, 0.5448, 0.7639], ["O", 0.5177, 0.9174, 0.8629], ["O", 0.3122, 0.6648, 0.6544], ["O", 0.0495, 0.978, 0.8538], ["Tm", 0.9786, 0.1676, 0.6892], ["Tm", 0.1916, 0.2046, 0.81], ["O", 0.0587, 0.7301, 0.7904], ["O", 0.6688, 0.9088, 0.708], ["O", 0.8086, 0.198, 0.7158], ["O", 0.093, 0.3761, 0.7109], ["O", 0.266, 0.6637, 0.9057], ["O", 0.6563, 0.8251, 0.658], ["B", 0.807, 0.2994, 0.9087], ["O", 0.5066, 0.4291, 0.7472], ["O", 0.5856, 0.3031, 0.7184], ["O", 0.4696, 0.3347, 0.9089], ["B", 0.8091, 0.1599, 0.7438], ["O", 0.8287, 0.5603, 0.8129], ["O", 0.9405, 0.3162, 0.9112], ["Tm", 0.1952, 0.1656, 0.936], ["Tm", 0.482, 0.7433, 0.9252], ["O", 0.2675, 0.0598, 0.8269], ["O", 0.7723, 0.3955, 0.8951], ["O", 0.5343, 0.5822, 0.9081], ["O", 0.6244, 0.6309, 0.7781], ["O", 0.9817, 0.6812, 0.9172], ["B", 0.5189, 0.4749, 0.8262], ["O", 0.7188, 0.0262, 0.7565], ["Tm", 0.7469, 0.3802, 0.844], ["O", 0.9978, 0.0221, 0.6577], ["Tm", 0.4268, 0.0081, 0.7722], ["B", 0.4845, 0.5002, 0.7724], ["O", 0.6709, 0.3083, 0.9634], ["O", 0.7693, 0.269, 0.8051], ["O", 0.5503, 0.3963, 0.8452], ["O", 0.3419, 0.3531, 0.6968], ["O", 0.1646, 0.2501, 0.7627], ["B", 0.4011, 0.6693, 0.7485], ["O", 0.959, 0.486, 0.7794], ["O", 0.9969, 0.0189, 0.9617], ["O", 0.9816, 0.0401, 0.7853], ["O", 0.1664, 0.3272, 0.9626], ["Tm", 0.6257, 0.16, 0.6884], ["O", 0.5393, 0.0382, 0.963], ["B", 0.5898, 0.9276, 0.7337], ["O", 0.2836, 0.6497, 0.7328], ["Tm", 0.6825, 0.4864, 0.9324], ["O", 0.5195, 0.6588, 0.698], ["O", 0.1907, 0.3323, 0.6553], ["O", 0.5106, 0.995, 0.7282], ["O", 0.1252, 0.8071, 0.9618], ["Tm", 0.7833, 0.8441, 0.7532], ["O", 0.2137, 0.0545, 0.8952], ["O", 0.9064, 0.2591, 0.7653], ["B", 0.6098, 0.7939, 0.6874], ["Tm", 0.8009, 0.0716, 0.811], ["B", 0.5367, 0.0182, 0.8404], ["O", 0.9985, 0.5049, 0.9638], ["O", 0.0382, 0.2899, 0.8223], ["Tm", 0.135, 0.4364, 0.7542], ["O", 0.6556, 0.3405, 0.6578], ["O", 0.9929, 0.5385, 0.657], ["O", 0.8431, 0.6503, 0.6572], ["O", 0.8038, 0.1713, 0.9657], ["O", 0.7292, 0.8466, 0.8031], ["O", 0.5622, 0.1518, 0.8502], ["O", 0.4952, 0.0044, 0.6567], ["O", 0.5802, 0.6226, 0.8306], ["O", 0.4292, 0.4121, 0.8008], ["B", 0.043, 0.1165, 0.7587], ["O", 0.3392, 0.1592, 0.9642], ["B", 0.1585, 0.946, 0.8433], ["Tm", 0.835, 0.0433, 0.9305], ["O", 0.8232, 0.1744, 0.6577], ["B", 0.9426, 0.5951, 0.7961], ["B", 0.235, 0.3683, 0.8743], ["O", 0.9638, 0.7772, 0.7466], ["B", 0.8692, 0.3408, 0.7848], ["O", 0.5349, 0.4952, 0.9633], ["B", 0.3251, 0.3207, 0.6666], ["B", 0.0826, 0.0303, 0.8833], ["B", 0.0867, 0.818, 0.7657], ["B", 0.6565, 0.9607, 0.8734], ["O", 0.6677, 0.9035, 0.9002], ["O", 0.3332, 0.6501, 0.9628], ["O", 0.2818, 0.3909, 0.905], ["Tm", 0.2872, 0.5324, 0.6901], ["O", 0.7652, 0.6822, 0.7165], ["O", 0.1606, 0.4341, 0.8661], ["O", 0.9716, 0.0559, 0.7323], ["O", 0.2695, 0.2919, 0.8558], ["O", 0.1619, 0.8283, 0.8515], ["Tm", 0.4051, 0.192, 0.8687], ["B", 0.5297, 0.3113, 0.7461], ["B", 0.0545, 0.3902, 0.8437], ["O", 0.9849, 0.4675, 0.8463], ["O", 0.8586, 0.6677, 0.9622], ["B", 0.9301, 0.606, 0.672], ["O", 0.6885, 0.1715, 0.921], ["O", 0.7723, 0.0594, 0.8572], ["B", 0.4357, 0.4419, 0.9077], ["O", 0.4627, 0.4664, 0.6531], ["O", 0.9582, 0.6373, 0.7023], ["O", 0.2112, 0.9356, 0.761], ["O", 0.3267, 0.1968, 0.6554], ["O", 0.501, 0.2218, 0.7694], ["B", 0.6671, 0.1689, 0.9531], ["Tm", 0.1378, 0.4801, 0.9352], ["B", 0.8967, 0.6971, 0.7207], ["O", 0.5426, 0.9885, 0.8108], ["O", 0.5267, 0.7966, 0.7525], ["O", 0.0061, 0.0729, 0.9006], ["B", 0.6442, 0.7038, 0.8055]]}, "structure_after_r2scan": {"lattice_angstrom": [[9.228, 5.328, 0.0], [-9.228, 5.328, 0.0], [0.0, 0.0, 44.22]], "sites_fractional": [["Si", 0.9961, 0.5034, 0.6196], ["Si", 0.1661, 0.8347, 0.6122], ["Si", 0.9982, 0.0053, 0.6218], ["Si", 0.169, 0.3336, 0.6185], ["Si", 0.3321, 0.6681, 0.6191], ["Si", 0.3303, 0.1705, 0.6188], ["Si", 0.4939, 0.4947, 0.6173], ["Si", 0.6639, 0.8321, 0.6212], ["Si", 0.5001, 0.9995, 0.621], ["Si", 0.6619, 0.3329, 0.6212], ["Si", 0.8322, 0.6613, 0.62], ["Si", 0.8289, 0.1666, 0.6212], ["C", 0.164, 0.667, 0.6046], ["C", 0.3329, 0.0023, 0.6062], ["C", 0.1634, 0.1657, 0.6044], ["C", 0.3314, 0.5015, 0.604], ["C", 0.4998, 0.8335, 0.6058], ["C", 0.4987, 0.3316, 0.6041], ["C", 0.6663, 0.6652, 0.6071], ["C", 0.8299, 0.9993, 0.6065], ["C", 0.6647, 0.1679, 0.606], ["C", 0.8297, 0.4976, 0.605], ["C", 0.9971, 0.8341, 0.607], ["C", 0.0, 0.336, 0.6074], ["Si", 0.1662, 0.6661, 0.5618], ["Si", 0.3341, 0.0011, 0.5623], ["Si", 0.1658, 0.1667, 0.5626], ["Si", 0.3331, 0.5001, 0.5623], ["Si", 0.5011, 0.8338, 0.5632], ["Si", 0.5, 0.3328, 0.5624], ["Si", 0.6666, 0.6661, 0.5633], ["Si", 0.8324, 0.0003, 0.5637], ["Si", 0.6666, 0.1668, 0.5635], ["Si", 0.8317, 0.4985, 0.5628], ["Si", 0.999, 0.8336, 0.5625], ["Si", 0.9996, 0.3335, 0.5635], ["C", 0.1667, 0.5, 0.5487], ["C", 0.3333, 0.8333, 0.5487], ["C", 0.1667, 1.0, 0.5487], ["C", 0.3333, 0.3333, 0.5487], ["C", 0.5, 0.6667, 0.5487], ["C", 0.5, 0.1667, 0.5487], ["C", 0.6667, 0.5, 0.5487], ["C", 0.8333, 0.8333, 0.5487], ["C", 0.6667, 1.0, 0.5487], ["C", 0.8333, 0.3333, 0.5487], ["C", 0.0, 0.6667, 0.5487], ["C", 0.0, 0.1667, 0.5487], ["Si", 0.1667, 0.5, 0.5059], ["Si", 0.3333, 0.8333, 0.5059], ["Si", 0.1667, 1.0, 0.5059], ["Si", 0.3333, 0.3333, 0.5059], ["Si", 0.5, 0.6667, 0.5059], ["Si", 0.5, 0.1667, 0.5059], ["Si", 0.6667, 0.5, 0.5059], ["Si", 0.8333, 0.8333, 0.5059], ["Si", 0.6667, 1.0, 0.5059], ["Si", 0.8333, 0.3333, 0.5059], ["Si", 0.0, 0.6667, 0.5059], ["Si", 0.0, 0.1667, 0.5059], ["C", 0.1667, 0.6667, 0.4916], ["C", 0.3333, 0.0, 0.4916], ["C", 0.1667, 0.1667, 0.4916], ["C", 0.3333, 0.5, 0.4916], ["C", 0.5, 0.8333, 0.4916], ["C", 0.5, 0.3333, 0.4916], ["C", 0.6667, 0.6667, 0.4916], ["C", 0.8333, 0.0, 0.4916], ["C", 0.6667, 0.1667, 0.4916], ["C", 0.8333, 0.5, 0.4916], ["C", 0.0, 0.8333, 0.4916], ["C", 0.0, 0.3333, 0.4916], ["Si", 0.1667, 0.6667, 0.4489], ["Si", 0.3333, 0.0, 0.4489], ["Si", 0.1667, 0.1667, 0.4489], ["Si", 0.3333, 0.5, 0.4489], ["Si", 0.5, 0.8333, 0.4489], ["Si", 0.5, 0.3333, 0.4489], ["Si", 0.6667, 0.6667, 0.4489], ["Si", 0.8333, 0.0, 0.4489], ["Si", 0.6667, 0.1667, 0.4489], ["Si", 0.8333, 0.5, 0.4489], ["Si", 0.0, 0.8333, 0.4489], ["Si", 0.0, 0.3333, 0.4489], ["C", 1.0, 0.5, 0.4348], ["C", 0.1667, 0.8333, 0.4348], ["C", 0.0, 0.0, 0.4348], ["C", 0.1667, 0.3333, 0.4348], ["C", 0.3333, 0.6667, 0.4348], ["C", 0.3333, 0.1667, 0.4348], ["C", 0.5, 0.5, 0.4348], ["C", 0.6667, 0.8333, 0.4348], ["C", 0.5, 1.0, 0.4348], ["C", 0.6667, 0.3333, 0.4348], ["C", 0.8333, 0.6667, 0.4348], ["C", 0.8333, 0.1667, 0.4348], ["Si", 1.0, 0.5, 0.392], ["Si", 0.1667, 0.8333, 0.392], ["Si", 0.0, 0.0, 0.392], ["Si", 0.1667, 0.3333, 0.392], ["Si", 0.3333, 0.6667, 0.392], ["Si", 0.3333, 0.1667, 0.392], ["Si", 0.5, 0.5, 0.392], ["Si", 0.6667, 0.8333, 0.392], ["Si", 0.5, 1.0, 0.392], ["Si", 0.6667, 0.3333, 0.392], ["Si", 0.8333, 0.6667, 0.392], ["Si", 0.8333, 0.1667, 0.392], ["C", 0.1667, 0.6667, 0.3777], ["C", 0.3333, 0.0, 0.3777], ["C", 0.1667, 0.1667, 0.3777], ["C", 0.3333, 0.5, 0.3777], ["C", 0.5, 0.8333, 0.3777], ["C", 0.5, 0.3333, 0.3777], ["C", 0.6667, 0.6667, 0.3777], ["C", 0.8333, 0.0, 0.3777], ["C", 0.6667, 0.1667, 0.3777], ["C", 0.8333, 0.5, 0.3777], ["C", 0.0, 0.8333, 0.3777], ["C", 0.0, 0.3333, 0.3777], ["H", 0.1667, 0.6667, 0.3535], ["H", 0.3333, 0.0, 0.3535], ["H", 0.1667, 0.1667, 0.3535], ["H", 0.3333, 0.5, 0.3535], ["H", 0.5, 0.8333, 0.3535], ["H", 0.5, 0.3333, 0.3535], ["H", 0.6667, 0.6667, 0.3535], ["H", 0.8333, 0.0, 0.3535], ["H", 0.6667, 0.1667, 0.3535], ["H", 0.8333, 0.5, 0.3535], ["H", 0.0, 0.8333, 0.3535], ["H", 0.0, 0.3333, 0.3535], ["Si", 0.0002, 0.4996, 0.0012], ["Si", 0.1609, 0.8275, 0.9991], ["Si", 0.001, 0.0029, 0.9997], ["Si", 0.1697, 0.3316, 0.0007], ["Si", 0.3357, 0.6647, 1.0], ["Si", 0.3363, 0.1636, 0.0004], ["Si", 0.5068, 0.4974, 0.9994], ["Si", 0.6669, 0.8334, 0.9981], ["Si", 0.5075, 0.0053, 0.999], ["Si", 0.668, 0.3303, 0.0012], ["Si", 0.8362, 0.6679, 0.0013], ["Si", 0.8334, 0.1692, 0.003], ["C", 0.1687, 0.6665, 0.0142], ["C", 0.3334, 0.9941, 0.0126], ["C", 0.1688, 0.1655, 0.0145], ["C", 0.3378, 0.4987, 0.0138], ["C", 0.5019, 0.8346, 0.0129], ["C", 0.5021, 0.3304, 0.0147], ["C", 0.6695, 0.6689, 0.0136], ["C", 0.8331, 0.9998, 0.0138], ["C", 0.6674, 0.1673, 0.0163], ["C", 0.8327, 0.4995, 0.0147], ["C", 0.0007, 0.8356, 0.0143], ["C", 0.003, 0.3336, 0.0149], ["Si", 0.1674, 0.6671, 0.0568], ["Si", 0.3332, 0.998, 0.0562], ["Si", 0.1669, 0.1664, 0.0569], ["Si", 0.3343, 0.4995, 0.0566], ["Si", 0.5003, 0.8338, 0.0562], ["Si", 0.5003, 0.3328, 0.057], ["Si", 0.6671, 0.6674, 0.0565], ["Si", 0.833, 0.9993, 0.0567], ["Si", 0.6661, 0.1666, 0.0579], ["Si", 0.8326, 0.4996, 0.0572], ["Si", 0.0003, 0.8342, 0.0569], ["Si", 0.0009, 0.3335, 0.0573], ["C", 0.1667, 0.5, 0.0711], ["C", 0.3333, 0.8333, 0.0711], ["C", 0.1667, 1.0, 0.0711], ["C", 0.3333, 0.3333, 0.0711], ["C", 0.5, 0.6667, 0.0711], ["C", 0.5, 0.1667, 0.0711], ["C", 0.6667, 0.5, 0.0711], ["C", 0.8333, 0.8333, 0.0711], ["C", 0.6667, 1.0, 0.0711], ["C", 0.8333, 0.3333, 0.0711], ["C", 0.0, 0.6667, 0.0711], ["C", 0.0, 0.1667, 0.0711], ["Si", 0.1667, 0.5, 0.1139], ["Si", 0.3333, 0.8333, 0.1139], ["Si", 0.1667, 1.0, 0.1139], ["Si", 0.3333, 0.3333, 0.1139], ["Si", 0.5, 0.6667, 0.1139], ["Si", 0.5, 0.1667, 0.1139], ["Si", 0.6667, 0.5, 0.1139], ["Si", 0.8333, 0.8333, 0.1139], ["Si", 0.6667, 1.0, 0.1139], ["Si", 0.8333, 0.3333, 0.1139], ["Si", 0.0, 0.6667, 0.1139], ["Si", 0.0, 0.1667, 0.1139], ["C", 0.1667, 0.6667, 0.1281], ["C", 0.3333, 0.0, 0.1281], ["C", 0.1667, 0.1667, 0.1281], ["C", 0.3333, 0.5, 0.1281], ["C", 0.5, 0.8333, 0.1281], ["C", 0.5, 0.3333, 0.1281], ["C", 0.6667, 0.6667, 0.1281], ["C", 0.8333, 0.0, 0.1281], ["C", 0.6667, 0.1667, 0.1281], ["C", 0.8333, 0.5, 0.1281], ["C", 0.0, 0.8333, 0.1281], ["C", 0.0, 0.3333, 0.1281], ["Si", 0.1667, 0.6667, 0.1708], ["Si", 0.3333, 0.0, 0.1708], ["Si", 0.1667, 0.1667, 0.1708], ["Si", 0.3333, 0.5, 0.1708], ["Si", 0.5, 0.8333, 0.1708], ["Si", 0.5, 0.3333, 0.1708], ["Si", 0.6667, 0.6667, 0.1708], ["Si", 0.8333, 0.0, 0.1708], ["Si", 0.6667, 0.1667, 0.1708], ["Si", 0.8333, 0.5, 0.1708], ["Si", 0.0, 0.8333, 0.1708], ["Si", 0.0, 0.3333, 0.1708], ["C", 1.0, 0.5, 0.1849], ["C", 0.1667, 0.8333, 0.1849], ["C", 0.0, 0.0, 0.1849], ["C", 0.1667, 0.3333, 0.1849], ["C", 0.3333, 0.6667, 0.1849], ["C", 0.3333, 0.1667, 0.1849], ["C", 0.5, 0.5, 0.1849], ["C", 0.6667, 0.8333, 0.1849], ["C", 0.5, 1.0, 0.1849], ["C", 0.6667, 0.3333, 0.1849], ["C", 0.8333, 0.6667, 0.1849], ["C", 0.8333, 0.1667, 0.1849], ["Si", 1.0, 0.5, 0.2278], ["Si", 0.1667, 0.8333, 0.2278], ["Si", 0.0, 0.0, 0.2278], ["Si", 0.1667, 0.3333, 0.2278], ["Si", 0.3333, 0.6667, 0.2278], ["Si", 0.3333, 0.1667, 0.2278], ["Si", 0.5, 0.5, 0.2278], ["Si", 0.6667, 0.8333, 0.2278], ["Si", 0.5, 1.0, 0.2278], ["Si", 0.6667, 0.3333, 0.2278], ["Si", 0.8333, 0.6667, 0.2278], ["Si", 0.8333, 0.1667, 0.2278], ["C", 0.1667, 0.6667, 0.242], ["C", 0.3333, 0.0, 0.242], ["C", 0.1667, 0.1667, 0.242], ["C", 0.3333, 0.5, 0.242], ["C", 0.5, 0.8333, 0.242], ["C", 0.5, 0.3333, 0.242], ["C", 0.6667, 0.6667, 0.242], ["C", 0.8333, 0.0, 0.242], ["C", 0.6667, 0.1667, 0.242], ["C", 0.8333, 0.5, 0.242], ["C", 0.0, 0.8333, 0.242], ["C", 0.0, 0.3333, 0.242], ["H", 0.1667, 0.6667, 0.2662], ["H", 0.3333, 0.0, 0.2662], ["H", 0.1667, 0.1667, 0.2662], ["H", 0.3333, 0.5, 0.2662], ["H", 0.5, 0.8333, 0.2662], ["H", 0.5, 0.3333, 0.2662], ["H", 0.6667, 0.6667, 0.2662], ["H", 0.8333, 0.0, 0.2662], ["H", 0.6667, 0.1667, 0.2662], ["H", 0.8333, 0.5, 0.2662], ["H", 0.0, 0.8333, 0.2662], ["H", 0.0, 0.3333, 0.2662], ["B", 0.9898, 0.7099, 0.9477], ["Tm", 0.0765, 0.6234, 0.881], ["O", 0.6668, 0.8408, 0.9607], ["Tm", 0.5894, 0.4739, 0.6959], ["O", 0.3891, 0.5402, 0.7634], ["O", 0.5174, 0.9103, 0.8639], ["O", 0.3134, 0.6633, 0.6546], ["O", 0.0329, 0.9687, 0.8558], ["Tm", 0.9892, 0.1686, 0.6888], ["Tm", 0.1966, 0.1944, 0.8108], ["O", 0.0598, 0.7198, 0.7905], ["O", 0.6929, 0.8998, 0.7091], ["O", 0.8195, 0.192, 0.7157], ["O", 0.1048, 0.3757, 0.7113], ["O", 0.2592, 0.661, 0.906], ["O", 0.6614, 0.8232, 0.658], ["B", 0.8115, 0.3165, 0.9068], ["O", 0.5167, 0.4205, 0.7475], ["O", 0.5957, 0.2949, 0.7188], ["O", 0.4563, 0.3287, 0.9101], ["B", 0.8224, 0.1538, 0.7437], ["O", 0.8264, 0.5466, 0.8113], ["O", 0.9561, 0.3721, 0.9074], ["Tm", 0.198, 0.1692, 0.9361], ["Tm", 0.4755, 0.7434, 0.924], ["O", 0.2546, 0.0422, 0.8311], ["O", 0.7514, 0.39, 0.8924], ["O", 0.5304, 0.5794, 0.9084], ["O", 0.6339, 0.6234, 0.7783], ["O", 0.9668, 0.6664, 0.9186], ["B", 0.5201, 0.4675, 0.8264], ["O", 0.7307, 0.0212, 0.7566], ["Tm", 0.7365, 0.3624, 0.8413], ["O", 0.9999, 0.0171, 0.6577], ["Tm", 0.4476, 0.9954, 0.7701], ["B", 0.4943, 0.4936, 0.7723], ["O", 0.6767, 0.3113, 0.9629], ["O", 0.7695, 0.2538, 0.8028], ["O", 0.5443, 0.3853, 0.8458], ["O", 0.349, 0.3476, 0.6971], ["O", 0.1757, 0.2461, 0.7633], ["B", 0.4144, 0.6656, 0.7483], ["O", 0.9668, 0.4768, 0.7799], ["O", 0.9998, 0.017, 0.9625], ["O", 0.9933, 0.03, 0.7843], ["O", 0.1674, 0.3265, 0.9633], ["Tm", 0.637, 0.1573, 0.6877], ["O", 0.5499, 0.0424, 0.9622], ["B", 0.6085, 0.9214, 0.7329], ["O", 0.2965, 0.6477, 0.7331], ["Tm", 0.6817, 0.4914, 0.9317], ["O", 0.5315, 0.6542, 0.6981], ["O", 0.1925, 0.3295, 0.6559], ["O", 0.5293, 0.987, 0.7255], ["O", 0.1206, 0.8012, 0.962], ["Tm", 0.801, 0.8405, 0.7539], ["O", 0.2044, 0.0506, 0.8956], ["O", 0.9197, 0.2535, 0.7648], ["B", 0.6247, 0.7885, 0.6878], ["Tm", 0.8081, 0.0616, 0.811], ["B", 0.5364, 0.0061, 0.8401], ["O", 0.9986, 0.5038, 0.9651], ["O", 0.0375, 0.2725, 0.822], ["Tm", 0.147, 0.4329, 0.7546], ["O", 0.6583, 0.3413, 0.6581], ["O", 0.9947, 0.533, 0.6565], ["O", 0.8476, 0.6487, 0.6575], ["O", 0.8135, 0.1753, 0.9659], ["O", 0.7434, 0.8385, 0.8038], ["O", 0.5528, 0.1376, 0.8483], ["O", 0.4961, 0.0028, 0.6568], ["O", 0.5852, 0.6155, 0.8307], ["O", 0.4337, 0.4054, 0.8007], ["B", 0.0563, 0.1126, 0.7583], ["O", 0.3379, 0.1565, 0.9644], ["B", 0.1381, 0.928, 0.8462], ["Tm", 0.8294, 0.0261, 0.9338], ["O", 0.827, 0.1727, 0.6578], ["B", 0.944, 0.5841, 0.7955], ["B", 0.2363, 0.3711, 0.8732], ["O", 0.9814, 0.7763, 0.7457], ["B", 0.8763, 0.3306, 0.7841], ["O", 0.5365, 0.4949, 0.9638], ["B", 0.3313, 0.3174, 0.6668], ["B", 0.0727, 0.0287, 0.8843], ["B", 0.0991, 0.8079, 0.7657], ["B", 0.658, 0.9565, 0.8738], ["O", 0.6704, 0.9005, 0.9007], ["O", 0.3356, 0.654, 0.9631], ["O", 0.2769, 0.3954, 0.9042], ["Tm", 0.2983, 0.5312, 0.6897], ["O", 0.773, 0.6712, 0.7183], ["O", 0.1685, 0.4405, 0.8624], ["O", 0.9852, 0.0562, 0.7317], ["O", 0.2684, 0.2869, 0.8565], ["O", 0.1267, 0.8027, 0.8539], ["Tm", 0.4006, 0.1818, 0.87], ["B", 0.5379, 0.3015, 0.7464], ["B", 0.0521, 0.3778, 0.842], ["O", 0.9704, 0.4416, 0.8446], ["O", 0.8539, 0.6663, 0.9633], ["B", 0.934, 0.6017, 0.6716], ["O", 0.712, 0.1826, 0.9206], ["O", 0.7705, 0.0556, 0.8571], ["B", 0.4292, 0.4397, 0.9076], ["O", 0.4637, 0.4635, 0.6536], ["O", 0.9649, 0.6305, 0.7019], ["O", 0.2294, 0.919, 0.7616], ["O", 0.3293, 0.1928, 0.6553], ["O", 0.5074, 0.2095, 0.7693], ["B", 0.6796, 0.1766, 0.9528], ["Tm", 0.1419, 0.4838, 0.9371], ["B", 0.9069, 0.6907, 0.721], ["O", 0.5492, 0.9727, 0.811], ["O", 0.5399, 0.7933, 0.7527], ["O", 0.0019, 0.0776, 0.9021], ["B", 0.6541, 0.6957, 0.8057]]}, "definitions": "The barrier for holes is the channel's valence edge less the insulator's, and that for electrons is the insulator's conduction edge less the channel's. By our own rule, the glass's valence edge passes over one filled level for every 20 anions, which in oxides usually puts it 0.2 to 0.7 eV under the highest, and with nitrogen can put it further. Its conduction edge passes over up to as many empty levels that are spread over fewer than ten atoms.", "run_times": ["r²SCAN and HSE06 on the channel's crystal in our DFT code (8 atoms): 8 s on 16 vCPUs (Intel Xeon).", "melt, quench and vibrations of the glass with PET-MAD, 6 runs (120 atoms): 2,386 to 2,698 s each on 4 vCPUs (AMD EPYC).", "r²SCAN relaxation of the glass in our DFT code, 6 runs (120 atoms): 343 to 476 s each on 16 vCPUs (AMD EPYC, Intel Xeon).", "levels of the glass in our DFT code, once with HSE06 and twice with dielectric-dependent PBE0, 6 runs (120 atoms): 217 to 1,059 s each on 16 vCPUs (AMD EPYC, Intel Xeon).", "melt and quench of the insulator on the channel with PET-MAD, 10 runs (285 atoms): 696 to 2,071 s each on 16 vCPUs (AMD EPYC, Intel Xeon).", "r²SCAN relaxation of the stack in our DFT code, 10 runs (381 atoms): 210 to 502 s each on 16 vCPUs (AMD EPYC, Intel Xeon)."]}